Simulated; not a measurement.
{"formula": "Sr2MgGa4Al3", "space_group": "P-4m2", "property": "electric field gradients and quadrupole couplings", "method": {"name": "r²SCAN", "program": "dft", "known_error": "In our tests on 74 crystals, 83 quadrupole couplings of various elements lay typically 10% from the measured ones, and within 25% four times in five, though small ones can be far off."}, "notes": ["The gradients are for atoms at rest. Vzz is the tensor's principal value of largest size. A coupling is the size of eQVzz/h, for the isotope's tabulated quadrupole moment Q (Stone, IAEA, INDC(NDS)-0833, 2021). A site's number counts its element's sites in the structure's order."], "caution": "Some of these results are doubtful; see the notes after them.", "structure": {"cell": {"a": 4.431, "c": 11.108}, "sites": [["Sr", "2g", 0, 0.5, 0.259], ["Mg", "1a", 0, 0, 0], ["Ga", "1c", 0.5, 0.5, 0.5], ["Ga", "1d", 0, 0, 0.5], ["Ga", "2g", 0, 0.5, 0.8595], ["Al", "1b", 0.5, 0.5, 0], ["Al", "2g", 0, 0.5, 0.6301]], "relaxed_in": "r²SCAN", "starting_structure": "a calculated one from the Alexandria database"}, "values": {"sites": {"Sr": {"Vzz_1e21_V_per_m2": 2.07, "asymmetry": 0.76, "isotope": "87Sr", "quadrupole_coupling_size_MHz": 15.3, "highest_NQR_line_MHz": 2.42}, "Mg": {"Vzz_1e21_V_per_m2": -0.95, "asymmetry": 0.0, "isotope": "25Mg", "quadrupole_coupling_size_MHz": 4.56, "highest_NQR_line_MHz": 1.37}, "Ga1": {"Vzz_1e21_V_per_m2": -7.15, "asymmetry": 0.0, "isotope": "69Ga", "quadrupole_coupling_size_MHz": 29.5, "highest_NQR_line_MHz": 14.8}, "Ga2": {"Vzz_1e21_V_per_m2": -8.02, "asymmetry": 0.0, "isotope": "69Ga", "quadrupole_coupling_size_MHz": 33.2, "highest_NQR_line_MHz": 16.6}, "Ga3": {"Vzz_1e21_V_per_m2": 2.43, "asymmetry": 0.7, "isotope": "69Ga", "quadrupole_coupling_size_MHz": 10.1, "highest_NQR_line_MHz": 5.43}, "Al1": {"Vzz_1e21_V_per_m2": -0.49, "asymmetry": 0.0, "Vzz_axis": "along c", "isotope": "27Al", "quadrupole_coupling_size_MHz": 1.72, "highest_NQR_line_MHz": 0.517}, "Al2": {"Vzz_1e21_V_per_m2": -0.81, "asymmetry": 0.18, "Vzz_axis": "along c (towards a neighbouring Ga)", "isotope": "27Al", "quadrupole_coupling_size_MHz": 2.87, "highest_NQR_line_MHz": 0.855}}}, "ground_state": {"method": "r²SCAN", "program": "dft", "energy_above_hull_meV_per_atom": 23, "magnetic_order": "none"}, "notes_on_the_results": {"notes": ["By Löwdin's projections, Al1's p orbital along the axis of Vzz holds 0.74 electrons, and the two across it 0.76 each on average; Al2's p orbital along the axis of Vzz holds 0.70 electrons, and the two across it 0.69 each on average. These counts move charge from anions to cations, so they compare only between sites with like neighbours, and to about 0.03 electron. In our tests an imbalance of under 0.2 electron followed the gradient poorly.", "At Sr, Mg, Ga1, Ga2 and Ga3, a coarser mesh of k-points may change the gradient by up to a quarter, or by 0.04 × 10²¹ V/m² where it is small."]}, "run_times": {"this_property": ["r²SCAN single point with electric field gradients (10 atoms, 1,690 k-points): 18 s on 16 vCPUs (AMD EPYC).", "r²SCAN single point with electric field gradients (10 atoms, 784 k-points): 34 s on 4 vCPUs (AMD EPYC).", "r²SCAN single point (10 atoms, 384 k-points): 32 s on 4 vCPUs (AMD EPYC).", "Together these used 9.2 vCPU-minutes."]}}